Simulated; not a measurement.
{"formula": "MgInSn4", "space_group": "P2_1/c", "property": "optical response and colour of a metal", "method": {"name": "r²SCAN", "program": "dft", "known_error": "In our tests on 21 metals, its reflectance near 633 nm missed the measured one by 4 percentage points in the median, but by 19 to 28 in copper, TiN and AuAl₂, and in an earlier test by 38 in VN."}, "notes": ["The spectrum is that of independent particles, without local fields or spin–orbit coupling. The free electrons' damping isn't calculated, but taken as 0.1 eV. The transitions between bands are smeared by 0.1 eV, and their lifetimes, which would smooth peaks and dips, are left out.", "A reflectance is a flat surface's at normal incidence, and the colour is that of its mirror reflection in daylight. They and ε are means over polarisations. The film is free-standing and has that mean ε, and the sunlight is AM1.5G. The sphere is far smaller than the wavelength, and a value for a range is a mean over photon energy.", "The lowest plasmon is taken as the first energy at which ε₁ rises through zero with an ε₂ under 2, or under 5 if that zero is sharp. The strongest peak of energy loss can lie far higher. Over 8 eV ε₁ often grazes zero, so the plasmon can be many eV wide, and another zero could have counted. Its energy hasn't been tested against measurement.", "The remaining notes are on the crystal's structure and ground state.", "r²SCAN puts grey tin, the reference for Sn, about 0.1 eV per atom too far below white tin, the metal (against the real difference in Mehl et al., arXiv:2010.07168). So a metal's formation energy can be about 0.1 eV too high for each Sn atom, as our fit to measured intermetallics also finds, with a wide scatter. That changes its energy above the hull only where elemental Sn is a competing phase."], "values": {"unscreened_plasma_energy_of_free_electrons_eV": 6.57, "least_unscreened_plasma_energy_over_polarisations_eV": 5.83, "polarisation_of_plasmon_and_onset": "in the direction in which the crystal conducts best", "lowest_plasmon_eV": 12.78, "interband_onset_eV": null, "reflectance_percent": {"450 nm": 83, "550 nm": 83, "633 nm": 83, "650 nm": 84}, "permittivity_at_633_nm": {"ε1": -35, "ε2": 24}, "interband_ε2": {"0.5 eV": 210, "0.75 eV": 105, "1 eV": 73, "1.25 eV": 57, "1.5 eV": 41, "2 eV": 23, "3 eV": 8.8, "5 eV": 1.9}, "plasmonic_quality_−ε1/ε2_at_633_nm": 1.4, "colour_CIELAB": {"L*": 93, "a*": 0, "b*": 0, "C*": 0}, "sunlight_absorbed_by_an_opaque_piece_percent": 16, "daylight_through_a_10_nm_film_percent": 13, "width_of_hyperbolic_range_eV": 0.0, "absorption_of_a_small_sphere_in_water_um2_per_um3": {"400 to 700 nm": 5.8, "700 to 1350 nm": 1.5}, "mean_interband_ε2_from_800_to_2500_nm": 85}, "structure": {"cell": {"a": 6.391, "b": 9.174, "c": 5.686, "beta": 107.43}, "sites": [["Mg", "2a", 0, 0, 0], ["In", "2b", 0.5, 0, 0], ["Sn", "4e", 0.0965, 0.1594, 0.5672], ["Sn", "4e", 0.3994, 0.661, 0.9439]], "relaxed_in": "r²SCAN", "starting_structure": "a calculated one from the Alexandria database"}, "ground_state": {"method": "r²SCAN", "program": "dft", "energy_above_hull_meV_per_atom": 177, "magnetic_order": "none"}, "notes_on_the_results": {"notes": ["The free electrons' plasma energy is 6.57 eV (7.3 at 15° from c, 6.5 along b and 5.8 at 32° from a). The plasmon is given for light polarised in the direction in which the crystal conducts best. With the transitions between bands, the lowest plasmon lies at 12.78 eV, where that polarisation's ε₁ rises through zero and ε₂, with the free electrons' part, is 0.14.", "For light polarised in the direction in which the crystal conducts best, the ε₂ of the transitions between bands is already over 1 at 0.3 eV, the lowest energy that is looked at, so no onset is given. A clear window, in which it stays under 1 just above the plasmon, is looked for only where the plasmon lies under 5 eV.", "At 633 nm, depending on the polarisation, the reflectance runs from 80 to 88%, a contrast of 7 points by the unrounded values.", "The absorption of a small sphere of it in water has no strong, clear peak between 0.5 and 5 eV, but rises to 77 μm² per μm³ by 5 eV. The sphere's plasmon needs ε₁ near −3.5 and a small ε₂."]}, "run_times": {"this_property": ["r²SCAN single point with independent-particle optics (12 atoms, 180 k-points, 90-point k-mesh for the optics, 169 bands, k·p interpolation between the k-points): 73 s on 16 vCPUs (Intel Xeon)."]}}